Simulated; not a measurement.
{"formula": "ErFe3(BO3)4", "space_group": "R32", "property": "refractive index and optical absorption", "method": {"name": "r²SCAN+U by independent particles, moved to HSE06's gap, without excitons, local fields, phonons or spin–orbit coupling", "program": "our DFT code", "known_error": "We have no test on magnets or with 4f electrons held in the core, and in our tests on 54 other crystals with direct gaps over 1.2 eV, it missed the refractive index measured below the gap by 3% on average."}, "notes": ["In a magnet one shift for all transitions is crude, and those within an ion's own shell, which colour many such crystals, are missing. The 4f electrons of Er are held in the core, so every transition from or to them is missing, and the real crystal can absorb light below these onsets.", "The onsets share the error of HSE06's gap. In our tests on 44 magnetic insulators of 3d metals, HSE06 missed the measured gap, mostly an edge of absorption, by 0.7 eV on average, and was usually too wide.", "The remaining notes are on the crystal's structure and ground state.", "Er is calculated as trivalent, with its 4f electrons held in the core, so their moment and levels are left out. Its PAW file is pslibrary's, regenerated with an added f projector that was set by agreement with VASP.", "In our tests on oxides, the gap in r²SCAN with a U missed measured ones by 0.5 eV on average, and was about as often too wide as too narrow.", "r²SCAN+U can choose the wrong magnetic order, or give one to a crystal that really has none."], "values": {"refractive_index_at_long_wavelengths": 1.92, "electronic_permittivity": 3.67, "refractive_index_at_589_nm": 1.97, "refractive_index_at_589_nm_by_polarisation": {"across c": 2.0, "along c": 1.91}, "birefringence_at_long_wavelengths": 0.075, "birefringence_at_589_nm": 0.082, "abbe_number": 23, "onset_of_direct_absorption_at_1_per_μm_eV": 3.91, "onset_above_band_gap_eV": 0.11, "onset_of_direct_absorption_at_10_per_μm_eV": 4.12, "direct_absorption_at_589_nm_per_μm": 0, "efficiency_of_an_ideal_solar_cell_0.5_μm_thick_by_direct_absorption_percent": 0.1}, "structure": {"cell": {"a": 9.535, "c": 7.555}, "sites": [["Er", "3a", 0, 0, 0], ["Fe", "9d", 0.4525, 0, 0], ["B", "3b", 0, 0, 0.5], ["B", "9e", 0.5492, 0, 0.5], ["O", "9e", 0.1439, 0, 0.5], ["O", "9e", 0.4058, 0, 0.5], ["O", "18f", 0.0223, 0.8144, 0.1794]], "relaxed_in": "r²SCAN+U (U = 2.5 eV on Fe)", "starting_structure": "a measured one from the Crystallography Open Database"}, "ground_state": {"method": "r²SCAN+U", "program": "our DFT code", "energy_above_hull_meV_per_atom": 23, "magnetic_order_without_4f_moments": "antiferromagnetic"}, "notes_on_the_results": {"notes": ["Every transition is moved up by 1.08 eV, which makes the least direct gap 3.80 eV, as in HSE06. That is also its band gap.", "The transition across r²SCAN+U's least direct gap is forbidden or nearly so: its Kane energy 2|p|²/m is under 0.01 eV. No transition at that point up to 3.0 eV higher has a mean Kane energy of 1 eV.", "The polarisations' onsets lie close together: their spread, from where one reaches 1 per μm to where all do, is 0.02 eV.", "Up to 11 eV, the mean ε₂, smoothed, has 5 peaks, of which the lowest in energy and the most prominent are 1.8 at 4.4 eV, 3.4 at 5.2 eV, 2.8 at 6.0 eV and 1.5 at 7.5 eV."]}, "run_times": {"this_property": ["Our DFT code, HSE06 single point with band energies (40 atoms, 3×3×3 k-mesh, bands at 3 k-points, spin-polarised): 10 min on 16 vCPUs (Intel Xeon).", "Our DFT code, r²SCAN+U single point with independent-particle optics, 2 runs (40 atoms, 108 k-points, spin-polarised): 49 s (1 k-point for the optics, 97 empty bands) and 40 min (137 empty bands) on 16 vCPUs (AMD EPYC).", "Together these used 14 vCPU-hours."]}}